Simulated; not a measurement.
{"formula": "CdGa2Te4", "space_group": "I-4", "property": "piezoelectric response", "method": {"name": "r²SCAN+rVV10, from the Berry phases and stresses of strained cells, the Born charges and the vibrations at Γ, at 0 K, with the response to a field in r²SCAN", "program": "dft", "known_error": "In our tests of r²SCAN on three crystals like wurtzite, d₃₃ was 2 to 20% from the measured one, and a soft crystal's coefficients, or those whose electrons' and atoms' parts largely cancel, can be much further off."}, "notes": ["The coefficients are the independent ones of one domain, in Voigt's notation, with x along a and y in the plane of a and b. e is for a held strain, and d for a free crystal. Both change sign in the inverted crystal.", "The values leave out spin–orbit coupling.", "The remaining notes are on the crystal's structure and ground state.", "The gap in r²SCAN+rVV10 is typically 20 to 30% too narrow, by our tests.", "With spin–orbit coupling a gap in r²SCAN+rVV10 is usually too narrow, so it needn't be nearer the real one than the gap without."], "caution": "Some of these results are doubtful; see the notes after them.", "structure": {"cell": {"a": 6.166, "c": 11.767}, "sites": [["Cd", "2a", 0, 0, 0], ["Ga", "2b", 0, 0, 0.5], ["Ga", "2c", 0, 0.5, 0.25], ["Te", "8g", 0.2238, 0.2481, 0.6386]], "relaxed_in": "r²SCAN+rVV10", "starting_structure": "a measured one from the Crystallography Open Database"}, "values": {"largest_longitudinal_e_C_per_m2": 0.12, "largest_longitudinal_d_pC_per_N": 2.4, "largest_shear_d_pC_per_N": 5.2, "size_of_hydrostatic_d_pC_per_N": 0.0, "largest_longitudinal_g_mV_m_per_N": 23.7, "largest_thickness_coupling_k2_percent": 0.2, "largest_shear_thickness_coupling_k2_percent": 0.5, "largest_clamped_film_e31f_C_per_m2": 0.11, "largest_harvesting_figure_GPa": 0.13, "e_C_per_m2": {"e14": 0.1, "e15": 0.01, "e31": 0.03, "e36": 0.11}, "d_pC_per_N": {"d14": 3.7, "d15": 0.2, "d31": 0.9, "d36": 4.9}, "elastic_constants_GPa": {"C11": 48.6, "C12": 20.9, "C13": 28.3, "C33": 49.3, "C44": 27.0, "C66": 22.5, "C16": 0.2}}, "ground_state": {"method": "r²SCAN+rVV10", "program": "dft", "energy_above_hull_meV_per_atom": 0, "magnetic_order": "none"}, "notes_on_the_results": {"notes": ["The longitudinal e is largest in size along (x, y, z) = (0.61, 0.54, 0.58), at +0.12 C/m². Of that, −0.55 comes from the electrons with the atoms held, and +0.67 from the atoms' shifts.", "A plate's most nearly longitudinal thickness vibration has a coupling k² of up to 0.2%, with the plate's normal along (x, y, z) = (0.63, 0.55, 0.55). Along it, the static permittivity with the cell held is 11.4, and the stiffness against stretching is 67 GPa. A shear thickness vibration's k² is up to 0.5%, with the normal along (x, y, z) = (0.06, 0.72, 0.69). Its motion is along (x, y, z) = (1.00, −0.07, −0.03), with an e of 0.11 C/m² in size and a stiffness at zero field of 24.6 GPa. The static permittivity along that normal is 11.5.", "In a film that its substrate holds in the plane, the transverse coefficient e₃₁,f, which is the charge on its faces for a stretch in the plane, is up to 0.11 C/m² in size, with the film's normal along c. With that normal, e₃₁,f is −0.11 C/m² for a stretch along (x, y, z) = (−0.62, 0.78, 0.00), against +0.11 for one across that. Of the −0.11, +0.48 comes from the electrons with the atoms held, and −0.59 from the atoms' shifts. The harvesting figure e₃₁,f²/ε is up to 0.13 GPa, with the normal along c, where the film's relative permittivity is 11.6.", "In size, the largest longitudinal d is 2.4 pC/N, along (x, y, z) = (0.63, 0.52, 0.58). The largest voltage coefficient g of a plate with electrodes on its faces, which is d over the free crystal's permittivity, both along its normal, is 23.7 mV m/N, along (x, y, z) = (0.63, 0.52, 0.57). The largest shear coefficient of any cut is 5.2 pC/N in size, with the field along c, and the shear in the plane normal to the field. The crystal isn't polar, so an equal pressure on all sides gives no polarisation.", "The electrons' and the atoms' parts largely cancel, so e and the figures that follow from it are rough."]}, "run_times": {"this_property": ["r²SCAN+rVV10 finite-difference Γ-point phonons with their ground state (7 atoms, 75 k-points): 3.2 min on 4 vCPUs (Intel Xeon Platinum 8488C).", "r²SCAN DFPT permittivity and Born charges with their ground state (7 atoms, 75 k-points, 7×7×7 k-mesh for the density and further k-points of its own for the field's response): 98 s on 4 vCPUs (AMD EPYC 9R45).", "r²SCAN+rVV10 single point with Berry-phase polarisation, 5 runs (7 atoms, 6×6×6 k-mesh): 62 s to 3.5 min each on 4 vCPUs, summing to 12 min.", "Together these used 66 vCPU-minutes."]}}